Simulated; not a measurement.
{"title": "H• breaking the last Ge–Ge back bond of (*Ge)GeF₃, on Ge(111), with one F on each top Ge atom (after 2 F₂)", "sort": "a radical's attack on the last back bond", "process": "chemical etching, by neutral molecules or atoms in a vacuum, with no ions, light or solvent", "equation": "(*Ge)GeF₃ + H(g) → *Ge• + GeHF₃(g)", "notation": "A star marks an atom that is bound to the rest of the solid, a dot a dangling bond, and (g) one molecule or atom in the gas.", "surface": "Ge(111), with one F on each top Ge atom. It was made from the H-ended face, with F in place of each H. The surface had already been through (*Ge)₃GeF + F₂(g) → (*Ge)₂GeF₂ + *GeF. Then came (*Ge)₂GeF₂ + F₂(g) → (*Ge)GeF₃ + *GeF. Each earlier step gave the lowest such product that a search found, whatever its barrier. A freer search of one of those steps ended with another bond broken, and the search for this step didn't start from that form, whatever its energy.", "molecules": ["H, hydrogen atom"], "series": [{"series": "A radical breaks one of a surface atom's bonds (the surface: Ge(111), with one F on each top Ge atom; the site: 1; the bond: to *Ge (a back bond); the atom's end groups: F₃; the atom's bonds to the solid: 1; the atom that the radical attacks: the reacting one; the earlier steps: 2 × F₂)", "what_changes": "the etchant", "here": "H"}, {"series": "A radical breaks one of a surface atom's bonds (the etchant: H; the atom's end groups: F₃; the atom's bonds to the solid: 1; the atom that the radical attacks: the reacting one; the earlier steps: 2 × F₂; the kind of bond: one to the solid)", "what_changes": "the surface and its site", "here": "Ge(111), with one F on each top Ge atom; site 1; (*Ge)GeF₃; bond to *Ge (a back bond)"}, {"series": "A radical breaks one of a surface atom's bonds (the etchant: H; the surface: Ge(111), with one F on each top Ge atom; the site: 1; the atom's end groups at first: F; the atom that the radical attacks: the reacting one; the kind of bond: one to the solid; the earlier steps' gas: F₂)", "what_changes": "the number of earlier steps on that atom", "here": "2, (*Ge)GeF₃, bond to *Ge (a back bond)"}, {"series": "A radical breaks one of a surface atom's bonds (the etchant: H; the surface: Ge(111), with one X on each top Ge atom; the site: 1; the bond: to *Ge (a back bond); the atom's end groups: X₃; the atom's bonds to the solid: 1; the atom that the radical attacks: the reacting one; the earlier steps: 2 × X₂)", "what_changes": "the halogen X", "here": "F"}], "method": {"slab": "The slab was cut from the bulk crystal, with 3 bilayers and an H-capped back. The lowest bilayer and its H are held. For this record DFT relaxed all but the 27 held atoms of the slab's 76 (Ge₅₄H₉F₁₃), in a periodic cell of 12.00 by 12.00 Å at 120° (1.25 nm²) that is 27.5 Å high.", "dft": "Plane-wave PAW DFT, with a cutoff of 570 eV (around which the plane waves fade out), a 2×2 mesh of k-points shifted from Γ by 0.5 and 0.5 of a step, Gaussian smearing of 0.01 eV and a dipole correction. Each gas is one molecule in a box, at the same cutoff. Structures were converged on r²SCAN+rVV10's own forces, to 0.03 eV/Å unless a doubt says otherwise, by our optimiser, in which a learned potential only chooses the next point. Each energy is then a single point with a search for lower electronic states, magnetic ones included. The values in HSE06-D3(BJ), rev-vdW-DF2 and RPBE are such single points on r²SCAN+rVV10's structures, and not those methods' own minima or saddles. RPBE has no dispersion term, so can put a state that dispersion binds, as it does a large adsorbed molecule, far too high.", "search": "Paths were searched with the potential PET-MAD (PET-MAD-S 1.6, learned from r²SCAN without spin), with D3(BJ) added. From 1 choice of reacting atoms it relaxed 96 poses with the bonds half made, tried to climb from 5 of them to saddles, and drove the bonds from 10 other starts, and found 3 paths, repeats included. The lowest paths, if any, were then tried in DFT. A lower path, or another reaction altogether, may exist. Any barrier between the gas and the path's start wasn't searched for in DFT. Beside those counts, a second search from 22 new starts, with another learned potential, offered DFT no further path. Paths that begin after some other reaction were refused. That was so for 7 of the first search's tries, so another reaction may come first. The lowest product was also sought by a second search, from new starts. The searches for paths gave DFT none of this step. In a further try DFT led the etchant to the bond along 5 open lines, which PET-MAD had helped to choose. On a line, one of the etchant's atoms was held near points 0.2 Å apart while the rest relaxed roughly, and was then let go. Saddles were sought freely from the humps of any line that ended as asked. Of 5 starts, 5 gave the step's new bonds with no other change, and none took the etchant to another atom or bond. The path that is given came from that try.", "zero_point_terms": "They are harmonic, from the vibrations of 9 atoms at and around the reacting bonds, with all the others held.", "warnings": "The optimiser's points go through the program's interface for dynamics, which can warn of a trajectory's energy whenever the search jumps to an unrelated structure. A real change of electronic state at a given structure shows against its single point, and is then listed as a doubt."}, "known_errors": ["For five abstractions of H from silanes and germane by H or Br atoms in the gas, whose measured activation energies are 0.03 to 0.22 eV, r²SCAN+rVV10 and HSE06-D3(BJ) gave no barrier, and CCSD(T) on r²SCAN+rVV10's paths was 67% too low, so all missed our mark. The highest step of one atom's removal didn't predict the measured activation energies of eight whole etches of Si and SiO₂, and missed our mark. Three of those, all by halogens or their atoms, had a stage for which no path to a stable product was found, and the other five were off by 0.8 eV on average (about 80%).", "In a random 44 steps with a whole barrier, a harder search from another seed moved that by a mean 0.04 eV (3%), and lowered no highest saddle by over 0.05 eV, but in two it found only a barrier 0.3 or 0.5 eV (5 or 48%) higher. Of eight with a partial or stray path, it lowered one by 1.05 eV (75% of those barriers' mean). Of 11 with no barrier, it gave a saddle in one. ", "Energies are electronic ones, extrapolated to no smearing, with no zero-point, thermal or entropy terms and no spin–orbit coupling. They hold for this slab and coverage, and the slab's size wasn't varied for this case.", "A surface that earlier steps prepared may not be in its lowest form. ", "The earlier steps leave the group in a pit, where its neighbours' new atoms can press on it, and its leaving relieves that strain. "], "doubts": ["Semilocal DFT spreads an unpaired electron too widely, which usually lowers a radical's barriers, and can remove them.", "In the surface before the step F76 lies 2.4 Å under Ge46, where it may not get directly from the gas."], "reacting_bonds": {"mechanism_searched": "The radical binds to the reacting Ge atom, and the bond parts. An attack on the bond's other atom is another step.", "site_and_mechanism": "directly", "bonds_to_form": ["Ge46–H77"], "bonds_to_break": ["Ge46–Ge37"]}, "outcome": "No barrier was found along this path. DFT followed it to the reacted state. It starts 0.05 eV below the reactants apart, with the gas's nearest atom 2.7 Å from one of the surface's. The etchant was led in along one line, and was let go 1.7 Å from the atom at which it was aimed. From any point to a later one the energy rose by no more than 0.01 eV. The step's largest rise is from the path's end to the products apart. A free etchant may well be drawn to another atom first.", "values": [{"quantity": "barrier from the path's start to its end", "definition": "No saddle was found, in r²SCAN+rVV10. The other methods didn't test that.", "eV": {"r²SCAN+rVV10": 0.0}}, {"quantity": "largest rise", "definition": "Each method's own largest rise from one state to a later one, between the reactants and the products, among the states that it calculated. In r²SCAN+rVV10 it's from the path's end to the products apart.", "eV": {"r²SCAN+rVV10": 0.76, "HSE06-D3(BJ)": 0.64, "rev-vdW-DF2": 0.57, "RPBE": 0.0}, "agreement": "The slab's 3 methods with dispersion span 0.19 eV, or 25% of r²SCAN+rVV10's value.", "zero_point_term_to_add_eV": {"r²SCAN+rVV10": -0.02}}, {"quantity": "reaction energy", "definition": "The energy of the products apart less that of the reactants apart. It's negative where the step releases energy. The surface after was relaxed from this path's end, and may not be in its lowest form.", "eV": {"r²SCAN+rVV10": -1.49, "HSE06-D3(BJ)": -1.61, "rev-vdW-DF2": -1.8, "RPBE": -2.62}, "agreement": "The slab's 3 methods with dispersion agree on the sign, and span 0.31 eV, or 21% of r²SCAN+rVV10's value. RPBE, without dispersion, has the same sign as r²SCAN+rVV10.", "zero_point_term_to_add_eV": {"r²SCAN+rVV10": 0.19}}, {"quantity": "reaction energy before anything leaves", "definition": "The energy of the path's end less that of the reactants apart.", "eV": {"r²SCAN+rVV10": -2.25, "HSE06-D3(BJ)": -2.25, "rev-vdW-DF2": -2.37, "RPBE": -2.42}, "agreement": "The slab's 3 methods with dispersion agree on the sign, and span 0.12 eV, or 5% of r²SCAN+rVV10's value. RPBE, without dispersion, has the same sign as r²SCAN+rVV10.", "zero_point_term_to_add_eV": {"r²SCAN+rVV10": 0.21}}, {"quantity": "desorption energy of what leaves", "definition": "The energy of the products apart less that of the path's end. It includes the surface's relaxation afterwards, and no barrier to it was searched for.", "eV": {"r²SCAN+rVV10": 0.76, "HSE06-D3(BJ)": 0.64, "rev-vdW-DF2": 0.57, "RPBE": -0.19}, "agreement": "The slab's 3 methods with dispersion agree on the sign, and span 0.19 eV, or 25% of r²SCAN+rVV10's value. RPBE, without dispersion, has the opposite sign to r²SCAN+rVV10.", "zero_point_term_to_add_eV": {"r²SCAN+rVV10": -0.02}}], "notes": ["A separate search over sites and conformers found no product of this equation alone that lies more than 0.05 eV below this path's."], "states": {"about": "All of these are r²SCAN+rVV10's, unless a key names another method. An atom's number is its place in the cell, and a bonded neighbour is any atom within about 1.3 times the sum of the covalent radii, which at a saddle can be a mere contact. Energies count from the surface before the step, with any arriving gas far away. Stiff vibrations are the harmonic ones above 1300 cm⁻¹, of the atoms around the reacting bonds alone. Bader's charges are left out where their basins were doubtful, and on a slab with covalent bonds between like atoms, where their signs can mislead. Löwdin's are on another scale, and are too positive by the electrons that their orbitals miss, as their mean shows. Atoms' moments are Hirshfeld's. A slab's gap and edges are those of the whole thin slab at its k-points, surface states and underside included, so they aren't the material's own. Those points omit Γ, so they can overstate even the slab's gap, and serve only to compare states. Where a molecule has no bound empty level, its LUMO is a state of its box. The dipole is the whole cell's, and is positive where its positive end is on top.", "in_order": [{"state": "the surface before the step", "is": "a minimum", "lengths_Å": {"Ge46–Ge37": 2.46}, "bonded_neighbours_Å": {"Ge37": "Ge47 2.42, Ge52 2.43, Ge46 2.46, Ge28 2.54", "Ge46": "F64 1.70, F73 1.73, F75 1.74, Ge37 2.46"}, "loewdin_charges_e": {"Ge37": -0.01, "Ge46": 1.5, "mean of all atoms": 0.03}, "gap_eV": {"r²SCAN+rVV10": 1.49, "HSE06-D3(BJ)": 1.86}, "band_edges_from_the_vacuum_eV": {"r²SCAN+rVV10": {"highest_filled": -7.62, "lowest_empty": -6.13}, "HSE06-D3(BJ)": {"highest_filled": -7.94, "lowest_empty": -6.08}}, "dipole_e_Å": -2.01}, {"state": "the arriving gas", "is": "an atom of H", "bonded_neighbours_Å": {"H77": "none"}, "loewdin_charges_e": {"H77": 0.0, "mean of all atoms": 0.0}, "moments_muB": {"molecule": 1.0, "H77": 1.0}}, {"state": "the path's start", "is": "no minimum, but the outer end of the line along which the etchant was led", "energy_eV": -0.05, "lengths_Å": {"Ge46–H77": 3.4, "Ge46–Ge37": 2.46}}, {"state": "the path's end", "is": "a minimum", "energy_eV": -2.25, "lengths_Å": {"Ge46–H77": 1.5, "Ge46–Ge37": 4.25}, "stiff_vibrations_per_cm": [2277], "bonded_neighbours_Å": {"Ge37": "Ge52 2.42, Ge47 2.43, Ge28 2.44", "Ge46": "H77 1.50, F64 1.70, F73 1.72, F75 1.72", "H77": "Ge46 1.50"}, "loewdin_charges_e": {"Ge37": 0.08, "Ge46": 1.66, "H77": 0.0, "mean of all atoms": 0.03}, "moments_muB": {"cell": 1.0, "Ge37": 0.47}, "gap_eV": {"r²SCAN+rVV10": 0.75, "HSE06-D3(BJ)": 1.1}, "dipole_e_Å": -1.56}, {"state": "the surface after the step", "is": "a minimum", "bonded_neighbours_Å": {"Ge37": "Ge52 2.42, Ge47 2.44, Ge28 2.46"}, "loewdin_charges_e": {"Ge37": 0.08, "mean of all atoms": 0.03}, "moments_muB": {"cell": 1.0, "Ge37": 0.47}, "gap_eV": {"r²SCAN+rVV10": 0.68, "HSE06-D3(BJ)": 1.03}, "band_edges_from_the_vacuum_eV": {"r²SCAN+rVV10": {"highest_filled": -7.34, "lowest_empty": -6.66}, "HSE06-D3(BJ)": {"highest_filled": -7.62, "lowest_empty": -6.59}}, "dipole_e_Å": -1.84}, {"state": "the leaving gas", "is": "a molecule of GeHF₃", "lengths_Å": {"Ge46–H77": 1.5}, "stiff_vibrations_per_cm": [2252], "bonded_neighbours_Å": {"Ge46": "H77 1.50, F75 1.70, F73 1.70, F64 1.70", "H77": "Ge46 1.50"}, "loewdin_charges_e": {"Ge46": 1.72, "H77": -0.04, "mean of all atoms": 0.05}, "homo_lumo_gap_eV": {"r²SCAN+rVV10": 8.68, "HSE06-D3(BJ)": 9.79}}]}, "structures": {"about": "Positions in Å of the reacting groups and the atoms that hold them, with the vacuum along +z. The minima and saddles are r²SCAN+rVV10's. The slab is periodic in its plane, so two bonded atoms may be printed a cell apart.", "the path's start": "Ge28 2.05 8.03 11.75; Ge37 1.82 8.09 14.28; Ge46 3.15 7.31 16.20; Ge47 1.96 10.44 14.85; Ge52 -0.28 7.01 14.84; F64 2.42 7.90 17.63; F73 3.34 5.62 16.53; F75 4.77 7.93 16.31; H77 1.22 5.65 18.46", "the path's end": "Ge28 2.02 8.08 11.63; Ge37 2.08 8.05 14.07; Ge46 4.42 6.84 17.40; Ge47 1.89 10.36 14.80; Ge52 0.12 6.83 14.80; F64 5.32 7.57 18.64; F73 5.61 6.05 16.44; F75 3.95 8.16 16.40; H77 3.31 5.97 17.89"}, "run_times": ["r²SCAN+rVV10 relaxation, with the learned potential PET-MAD choosing the steps, 18 runs (72 to 77 atoms): 61 to 4,752 s each on 16 vCPUs (AMD EPYC, AMD EPYC 9755, Intel Xeon, Intel Xeon 6975P-C, Intel Xeon Platinum 8375C).", "r²SCAN+rVV10 single point, with a search for lower electronic states, 20 runs (72 to 77 atoms): 125 to 650 s each on 16 vCPUs (AMD EPYC, AMD EPYC 9755, Intel Xeon, Intel Xeon 6975P-C, Intel Xeon Platinum 8375C).", "search for the lowest product with the learned potential PET-MAD and D3(BJ), 5 runs (74 to 77 atoms): 88 to 456 s each on 16 vCPUs (AMD EPYC, Intel Xeon).", "r²SCAN+rVV10 relaxation of a molecule in the DFT code, with the learned potential PET-MAD choosing the steps, 5 runs (1 to 5 atoms): 16 to 29 s each on 8 vCPUs (AMD EPYC, AMD EPYC 9755).", "r²SCAN+rVV10 single point of a molecule in the DFT code, with a search for lower electronic states, 5 runs (1 to 5 atoms): 18 to 47 s each on 8 vCPUs (AMD EPYC, AMD EPYC 9755).", "relaxations with the learned potential PET-MAD and D3(BJ) (76 atoms): 165 s on 8 vCPUs (AMD EPYC).", "search for the step's paths with the learned potential PET-MAD and D3(BJ), 2 runs (77 atoms): 837 to 1,264 s each on 16 vCPUs (AMD EPYC).", "starts for a second search with the learned potential PET-MAD and D3(BJ), 2 runs (77 atoms): 151 to 152 s each on 8 vCPUs (AMD EPYC, Intel Xeon).", "searches for saddles and their ends with a learned potential, and not DFT, 2 runs (77 atoms): 86 to 95 s each on one shared H100.", "r²SCAN+rVV10 search for saddles and their ends in the DFT code, with the learned potential PET-MAD choosing the steps, 2 runs (77 atoms): 3,091 to 22,690 s each on 16 vCPUs (Intel Xeon 6975P-C).", "first guesses at the step's saddles with the learned potential PET-MAD and D3(BJ) (77 atoms): 165 s on 16 vCPUs (AMD EPYC).", "relaxations with a learned potential, and not DFT (72 atoms): 11 s on one shared H100.", "checks of the proposed structures with the learned potential PET-MAD and D3(BJ) (77 atoms): 58 s on 8 vCPUs (Intel Xeon).", "rev-vdW-DF2 single point of a molecule in the DFT code, with a search for lower electronic states, 2 runs (1 to 5 atoms): 14 to 22 s each on 8 vCPUs (AMD EPYC).", "RPBE single point of a molecule in the DFT code, with a search for lower electronic states, 2 runs (1 to 5 atoms): 9 to 16 s each on 8 vCPUs (AMD EPYC).", "HSE06-D3(BJ) single point of a molecule in the DFT code, with a search for lower electronic states, 2 runs (1 to 5 atoms): 10 to 28 s each on 8 vCPUs (AMD EPYC).", "rev-vdW-DF2 single point, with a search for lower electronic states, 4 runs (72 to 77 atoms): 93 to 304 s each on 16 vCPUs (AMD EPYC, AMD EPYC 9755, Intel Xeon, Intel Xeon 6975P-C).", "RPBE single point, with a search for lower electronic states, 4 runs (72 to 77 atoms): 112 to 251 s each on 16 vCPUs (AMD EPYC, AMD EPYC 9755, Intel Xeon).", "HSE06-D3(BJ) single point, with a search for lower electronic states, 3 runs (72 to 77 atoms): 24 to 27 s each on one H100.", "r²SCAN+rVV10 force constants by finite differences in the DFT code, 7 runs (72 to 77 atoms): 843 to 3,658 s each on 16 vCPUs (AMD EPYC 9755, Intel Xeon, Intel Xeon 6975P-C).", "r²SCAN+rVV10 force constants by finite differences in the DFT code, 2 runs (1 to 5 atoms): 32 to 317 s each on 8 vCPUs (AMD EPYC, Intel Xeon).", "search for open lines to the bond with the learned potential PET-MAD and D3(BJ) (77 atoms): 433 s on 16 vCPUs (AMD EPYC).", "r²SCAN+rVV10 search for a direct attack in the DFT code, with the learned potential PET-MAD choosing the steps, 5 runs (77 atoms): 3,284 to 14,480 s each on 16 vCPUs (AMD EPYC 9755, Intel Xeon Platinum 8375C).", "HSE06-D3(BJ) single point, with a search for lower electronic states (76 atoms): 1,566 s on 16 vCPUs (Intel Xeon).", "rev-vdW-DF2 single points on 2 structures in the DFT code, with a search for lower electronic states (77 atoms): 459 s on 16 vCPUs (Intel Xeon 6975P-C).", "RPBE single points on 2 structures in the DFT code, with a search for lower electronic states (77 atoms): 435 s on 16 vCPUs (Intel Xeon 6975P-C).", "HSE06-D3(BJ) single points on 2 structures in the DFT code, with a search for lower electronic states (77 atoms): 50 s on one H100."]}